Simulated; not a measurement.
{"formula": "Y3Co4Ge4", "space_group": "Immm", "property": "relaxed structure and formation energy", "method": {"name": "r²SCAN", "program": "dft", "known_error": "On magnetic metals in our tests, it missed measured formation enthalpies by 0.08 eV per atom and volumes by 2% on average. Its competing phases and elements may have used any of our builds. Put on one zero, their energies agreed within 0.13 meV per atom in nine of ten, but about one magnetic run in fifty ended in another state."}, "notes": ["A learned potential took the relaxation's first steps, and DFT finished it. No distortion of lower symmetry was looked for, except any that an order of spins or orbitals brings, so the crystal may be unstable against one.", "The hull is built from a list of measured and predicted phases of these elements, in the same method. Most of those were relaxed by a learned potential and then loosely by DFT, which in a few left the potential's cell as it was.", "In our tests the cohesive energies of 22 transition metals missed by 0.4 eV per atom on average, and a compound carries its elements' errors in proportion.", "The states at the Fermi level are averaged over about 0.1 eV.", "A label such as Y1 counts that element's sites, in the structure's order.", "The formation energy is relative to hcp Y (ferromagnetic in r²SCAN, unlike the real metal; the moments lower that metal by about 40 meV per Y atom), ferromagnetic fcc Co (lower in r²SCAN than its usual form) and diamond Ge.", "r²SCAN puts the magnetic metals Cr, Fe and Co too low in energy beside many of their compounds, so one that has been made can seem unstable, most of all where that element is among its competing phases. In our tests, the formation energies of CoSb, Co₂P, Zr₂Co, HfCo₂, FeGe, FeSi and Cr₃Si lay about 0.1 to 0.2 eV per atom above measured ones, but those of Pt's alloys with Cr or Fe (CrPt₃, FePt, FePt₃ and Fe₃Pt) lay about as far below.", "r²SCAN can give a metal moments that are too large, or that the real one lacks, and can choose the wrong order."], "caution": "Some of these results are doubtful; see the notes after them.", "values": {"formation_energy_eV_per_atom": -0.585, "energy_above_hull_meV_per_atom": 27, "cohesive_energy_eV_per_atom": 4.84, "band_gap_eV": 0.0, "states_at_fermi_level_per_eV_per_atom": 0.28, "unenhanced_sommerfeld_coefficient_mJ_per_K2_per_mol_of_atoms": 0.67, "density_g_per_cm3": 7.0, "volume_Å3_per_atom": 17.09, "magnetic_order": "antiferromagnetic", "kind_of_order_is_decided_in_this_method": true, "net_moment_μB_per_formula_unit": 0.0, "dimensions_of_bonding": 3, "is_polar": false, "nearest_neighbours_Å": {"Co–Co": 2.38, "Co–Ge": 2.48, "Y–Ge": 2.92}, "neighbours": {"Y1": "6 Ge (4 at 2.92 and 2 at 3.00 Å) and 8 Co at 3.36 Å", "Y2": "6 Ge (2 at 2.92 and 4 at 3.00 Å), 6 Co (2 at 2.94 and 4 at 3.05 Å) and 1 Y at 3.48 Å [2 more Ge at 3.56 Å]", "Co": "1 Co at 2.38 Å, 4 Ge (2 at 2.48, 1 at 2.52 and 1 at 2.57 Å) and 5 Y (1 at 2.94, 2 at 3.05 and 2 at 3.36 Å) [2 more Co at 3.08 Å]", "Ge1": "2 Co at 2.52 Å, 1 Ge at 2.56 Å and 6 Y (2 at 2.92 and 4 at 3.00 Å)", "Ge2": "6 Co (4 at 2.48 and 2 at 2.57 Å) and 3 Y (2 at 2.92 and 1 at 3.00 Å) [2 more Y at 3.56 Å]"}, "lowest_mixture_of_other_formulas": [{"formula": "YCo2Ge2", "space_group": "I4/mmm", "share_of_atoms": 0.636, "formation_energy_eV_per_atom": -0.557, "structure_is_from": "the Materials Project"}, {"formula": "Y4Ge3", "space_group": "I-43d", "share_of_atoms": 0.255, "formation_energy_eV_per_atom": -1.013, "structure_is_by_analogy": true}, {"formula": "Co", "share_of_atoms": 0.109}], "energy_above_that_mixture_meV_per_atom": 27}, "structure": {"cell": {"a": 4.149, "b": 6.665, "c": 13.596}, "sites": [["Y", "2a", 0, 0, 0], ["Y", "4j", 0.5, 0, 0.372], ["Co", "8l", 0, 0.3213, 0.326], ["Ge", "4h", 0, 0.1922, 0.5], ["Ge", "4i", 0, 0, 0.2209]], "relaxed_in": "r²SCAN", "before_relaxation": {"source": "a calculated one from the Alexandria database", "space_group": "Immm", "cell": {"a": 4.063, "b": 6.742, "c": 13.412}, "sites": [["Y", "2a", 0, 0, 0], ["Y", "4j", 0.5, 0, 0.3709], ["Co", "8l", 0, 0.3094, 0.3241], ["Ge", "4h", 0, 0.1935, 0.5], ["Ge", "4i", 0, 0, 0.2184]]}}, "notes_on_the_results": {"notes": ["Another structure of this formula, one from Alexandria in space group Immm too but with its atoms arranged differently, lies 39 meV per atom above the crystal.", "In its magnetic order, a distortion shifts atoms by up to 0.01 Å, which is averaged out in the structure that is given.", "It has no gap, as the valence and conduction bands overlap, by at least 0.30 eV."]}, "run_times": {"relaxation_and_ground_state": ["The learned potential PET-OMat, first guess at the structure, which DFT may not use (11 atoms): 11 s on 4 vCPUs (AMD EPYC).", "r²SCAN single point, 7 runs (11 atoms): from 16 s (200 k-points, light settings) to 1.9 min (200 k-points, spin-polarised, light settings) on 4 vCPUs (Intel Xeon), summing to 4.7 min.", "r²SCAN single point, 18 runs (spin-polarised): from 10 s (11 atoms, 200 k-points, light settings) to 2.5 min (22 atoms, 288 k-points) on 16 vCPUs (Intel Xeon), summing to 14 min.", "r²SCAN relaxation, 4 runs (spin-polarised): from 22 s (11 atoms, 192 k-points, 7 steps) to 98 s (22 atoms, 108 k-points, 6 steps) on 16 vCPUs (Intel Xeon), summing to 4.2 min.", "r²SCAN single point with band energies, 3 runs (22 atoms, 288 k-points, spin-polarised): from 1.9 min (bands at 51 k-points) to 3.3 min (bands at 215 k-points) on 16 vCPUs (Intel Xeon), summing to 7.2 min.", "Together these used 7.0 vCPU-hours."]}}